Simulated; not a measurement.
{"material": "amorphous SiO₂/largely crystalline HfO₂ with an oxide layer of 75% B and 25% P", "family": "dipole layers between amorphous silica and largely crystalline hafnia", "design": {"dopant": "P", "codopant": "B", "share": 75}, "added_cations_1e14_per_cm2": {"B": 5.44, "P": 1.81}, "method": "Learned potentials made this structure. NEP89 quenched the two films, and PET-MAD relaxed them, and then, with every mass set to 25 u, melted the middle of the stack at 5000 K, held it at 3200 K for 4.5 ps, cooled it to 1400 K in 9 ps and then to 100 K, and relaxed it. r²SCAN at 500 eV (PAW, Γ point, dipole correction) then relaxed it for up to 12 steps, towards 0.12 eV/Å. Atoms tagged 0 stayed where the potentials put them, and those tagged 2 moved as one body. The undoped stacks' and crystalline oxides' values were calculated beforehand in the DFT code, with the same PAW files. A threshold shift is the vacuum step of a blank, which is the same stack with a layer of HfO₂, less this stack's. In trials with P alone, no chain of bonds joined the silica to the hafnia in 3 of 16 cells. The shift of such a cell is that of two separate faces with the oxide between them, and not of a bonded gate stack.", "check_against_measurements": "This method missed its check: for six elements, differences between mean shifts were 0.32 V off, where 0.25 was allowed and predicting no change gives 0.44. That supports a large change's direction, and not its size. The other quantities are unchecked. No measured shift was compared for B. No measured shift was compared for P.", "limits": "There is no silicon channel, gate metal or fixed charge, and the layer was put at the interface by hand. The potentials have no explicit long-range electrostatics. PET-MAD's energies favour large dipoles more than r²SCAN's do, so it probably exaggerates differences between layers. The slab's free faces can set its gap. The melt's height is fixed by an assumed volume for each oxide, which the added thickness mostly repeats.", "note": "This is one small glass. Its step scatters from glass to glass by 0.6 to 1.2 V, depending on the layer, so only the mean of many is a prediction. A state's shares are as the DFT code divides it among the atoms, and another division would give other shares.", "zero_of_the_shifts": "The blank only adds HfO₂ to HfO₂, which should shift nothing, yet its vacuum step lies 0.26 ± 0.05 V from that of the stack with no layer, for an unknown cause. So the zero of these shifts is unsure by about that much, and those from the blank were mostly more negative than the measured ones.", "threshold_shift_of_all_cells_V": {"mean": -0.31, "standard_error": 0.099, "cells": 124, "mean_from_the_stack_with_no_layer": -0.061}, "r2SCAN": {"vacuum_step_hafnia_less_silica_eV": -0.436, "slab_gap_eV": 4.168, "highest_filled_state_shares": {"O": 0.94, "Si": 0.0, "Hf": 0.05, "B": 0.01, "P": 0.01}, "lowest_empty_state_shares": {"O": 0.4, "Si": 0.0, "Hf": 0.6, "B": 0.0, "P": 0.0}, "threshold_shift_V": -1.157, "largest_force_left_eV_per_angstrom": 0.109, "dopants": {"B": {"effective_coordination_number": 2.98, "oxygen_bond_angstrom": 1.368, "share_of_its_oxygens_on_Si": 0.62, "share_of_its_oxygens_on_Hf": 0.31}, "P": {"effective_coordination_number": 3.95, "oxygen_bond_angstrom": 1.535, "share_of_its_oxygens_on_Si": 0.25, "share_of_its_oxygens_on_Hf": 0.75}}, "Si_O_Si_bridges": 42, "oxygens_on_one_Si": 12, "O_O_bonds": 0}, "structure_from_the_learned_potentials": {"cell_angstrom": [10.5, 10.5, 29.0], "elements": "O O O Si O O Si O O Si Si Si O O Si Si O Si O Si O Si Si Si O O Si O Si O O O Si Si O O Si O O Si O O Si O O O O O O O O O O Si O Si Si O O Si O O O O O O O O Si O O O O O O O Hf Hf Hf Hf Hf Hf O Hf O Hf O O O O Hf O Hf O O O Hf O O Hf O O O O O O Hf Hf O O O O Hf Hf O O O O O O O O O O Hf O O O O O Hf Hf Hf Hf O Hf O Hf O O O O O Hf O O O O B O B O P B O O O O B O B B O O O P", "tags": "1001000010000011101111011111001000101000010000101111001100011000011101012112222121111112122211222211221111112121212121112122212122112222121212211111111111111111111111", "positions_angstrom": [[10.072, 9.757, 13.39], [1.394, 6.51, 7.432], [8.62, 4.161, 5.175], [0.681, 6.131, 12.313], [8.257, 10.079, 8.714], [5.277, 7.773, 5.647], [3.845, 8.242, 6.215], [9.301, 0.424, 6.613], [5.193, 8.408, 10.083], [4.896, 7.31, 8.925], [1.675, 0.043, 8.8], [8.517, 4.153, 8.303], [9.757, 8.275, 7.346], [2.667, 0.768, 7.763], [8.259, 9.542, 10.251], [6.878, 1.784, 11.163], [5.694, 2.202, 12.231], [6.628, 7.547, 6.5], [4.194, 6.09, 9.768], [3.407, 0.99, 10.86], [3.92, 2.077, 9.782], [7.943, 6.339, 14.288], [4.367, 3.67, 6.218], [5.451, 7.371, 13.184], [9.685, 9.584, 11.038], [8.623, 4.915, 14.033], [9.044, 6.578, 10.196], [0.914, 7.518, 13.123], [2.022, 5.938, 6.05], [6.277, 7.185, 8.068], [8.027, 7.887, 10.248], [3.202, 4.806, 6.083], [3.911, 0.792, 6.753], [8.727, 9.536, 7.264], [6.467, 2.41, 9.696], [3.847, 7.892, 7.818], [10.396, 8.334, 14.073], [3.892, 2.138, 5.795], [4.679, 3.568, 7.807], [0.535, 7.675, 8.153], [0.061, 2.708, 6.344], [9.749, 2.942, 13.522], [7.195, 4.681, 5.845], [7.486, 8.92, 6.433], [1.434, 8.998, 8.397], [0.747, 5.16, 5.333], [7.018, 6.279, 15.639], [3.81, 9.864, 5.972], [10.41, 7.017, 9.457], [5.531, 8.799, 12.438], [6.9, 6.636, 13.074], [3.113, 1.81, 12.225], [7.202, 4.192, 7.383], [10.064, 4.243, 5.994], [9.692, 6.207, 11.637], [3.611, 5.698, 11.259], [5.148, 2.332, 8.735], [7.341, 6.294, 5.784], [0.371, 0.977, 8.599], [4.256, 2.919, 12.562], [2.114, 0.182, 10.34], [2.702, 7.331, 5.46], [9.688, 4.899, 7.446], [8.979, 2.593, 8.42], [5.714, 4.137, 5.367], [1.981, 5.86, 11.367], [4.074, 4.193, 11.588], [8.385, 5.191, 9.587], [9.943, 1.676, 7.468], [4.254, 6.601, 12.431], [5.21, 1.019, 7.749], [4.559, 10.415, 11.099], [10.062, 0.834, 23.825], [3.194, 1.852, 19.769], [10.145, 1.81, 20.115], [1.313, 3.227, 21.809], [3.066, 4.644, 22.29], [1.313, 1.982, 23.397], [8.319, 7.226, 23.4], [9.937, 5.676, 18.285], [6.565, 4.646, 22.29], [8.453, 3.12, 19.631], [7.212, 1.522, 19.704], [8.397, 8.26, 19.688], [1.448, 3.972, 18.053], [3.572, 0.919, 17.884], [5.13, 7.507, 14.776], [8.324, 8.476, 21.818], [2.983, 4.407, 20.054], [1.315, 5.755, 22.01], [10.066, 9.891, 22.303], [1.316, 8.476, 21.817], [1.431, 2.841, 19.769], [6.471, 7.26, 19.757], [10.069, 8.523, 23.78], [3.064, 8.525, 23.773], [8.314, 1.98, 23.395], [3.062, 3.277, 23.765], [1.257, 6.642, 18.075], [6.603, 5.825, 18.383], [10.063, 3.276, 23.77], [4.814, 0.506, 22.006], [10.131, 9.61, 20.136], [10.476, 0.422, 16.303], [6.534, 9.775, 20.169], [5.188, 1.975, 18.259], [4.687, 8.548, 19.608], [0.323, 2.926, 16.64], [4.816, 5.759, 22.002], [4.863, 4.753, 18.349], [6.562, 3.276, 23.761], [6.612, 4.283, 20.171], [3.062, 9.893, 22.299], [2.934, 5.426, 18.13], [3.069, 6.082, 23.818], [8.137, 4.551, 18.235], [8.316, 0.503, 22.011], [10.118, 4.411, 20.008], [2.481, 10.242, 16.302], [4.596, 9.75, 18.108], [3.064, 0.836, 23.821], [10.088, 7.124, 19.938], [1.312, 0.504, 22.012], [4.812, 3.233, 21.807], [6.564, 9.894, 22.299], [8.134, 10.091, 18.554], [6.566, 6.083, 23.818], [3.741, 2.184, 16.233], [8.32, 3.227, 21.809], [8.317, 5.756, 22.006], [10.069, 0.514, 18.566], [4.837, 3.208, 19.676], [4.813, 1.982, 23.391], [4.817, 7.229, 23.397], [10.065, 6.081, 23.823], [10.066, 4.642, 22.295], [7.289, 0.169, 11.009], [1.316, 7.228, 23.401], [8.411, 7.054, 18.058], [6.567, 8.525, 23.77], [2.924, 9.502, 20.188], [4.815, 8.481, 21.814], [6.562, 0.836, 23.819], [1.362, 8.137, 19.62], [1.709, 3.013, 15.129], [9.056, 7.513, 14.422], [3.297, 7.115, 19.331], [9.258, 2.252, 17.802], [9.95, 10.328, 12.158], [1.364, 1.507, 18.116], [9.301, 2.223, 12.456], [10.108, 4.699, 16.499], [3.18, 3.337, 15.438], [7.221, 0.225, 19.414], [3.279, 4.702, 16.143], [10.042, 1.166, 12.047], [0.69, 8.641, 15.474], [8.17, 2.568, 11.758], [9.773, 4.308, 13.658], [4.025, 3.432, 14.099], [5.795, 6.952, 15.848], [5.086, 9.179, 11.202], [0.458, 4.931, 13.373], [5.376, 6.969, 17.121], [0.791, 9.3, 17.902], [1.054, 9.824, 16.417]]}, "structure_after_r2SCAN": {"cell_angstrom": [10.5, 10.5, 29.0], "elements": "O O O Si O O Si O O Si Si Si O O Si Si O Si O Si O Si Si Si O O Si O Si O O O Si Si O O Si O O Si O O Si O O O O O O O O O O Si O Si Si O O Si O O O O O O O O Si O O O O O O O Hf Hf Hf Hf Hf Hf O Hf O Hf O O O O Hf O Hf O O O Hf O O Hf O O O O O O Hf Hf O O O O Hf Hf O O O O O O O O O O Hf O O O O O Hf Hf Hf Hf O Hf O Hf O O O O O Hf O O O O B O B O P B O O O O B O B B O O O P", "tags": "1001000010000011101111011111001000101000010000101111001100011000011101012112222121111112122211222211221111112121212121112122212122112222121212211111111111111111111111", "positions_angstrom": [[10.143, 9.601, 13.259], [1.394, 6.51, 7.432], [8.62, 4.161, 5.175], [0.727, 5.947, 12.247], [8.257, 10.079, 8.714], [5.277, 7.773, 5.647], [3.845, 8.242, 6.215], [9.301, 0.424, 6.613], [5.256, 8.338, 10.117], [4.896, 7.31, 8.925], [1.675, 0.043, 8.8], [8.517, 4.153, 8.303], [9.757, 8.275, 7.346], [2.667, 0.768, 7.763], [8.339, 9.533, 10.242], [7.034, 1.737, 11.072], [5.874, 2.098, 12.14], [6.628, 7.547, 6.5], [4.191, 6.072, 9.726], [3.444, 0.981, 10.844], [3.927, 2.084, 9.768], [8.012, 6.394, 14.323], [4.367, 3.67, 6.218], [5.452, 7.368, 13.188], [9.809, 9.71, 10.908], [8.599, 4.932, 14.074], [9.077, 6.542, 10.196], [0.989, 7.371, 12.956], [2.022, 5.938, 6.05], [6.277, 7.185, 8.068], [8.116, 7.887, 10.306], [3.202, 4.806, 6.083], [3.911, 0.792, 6.753], [8.727, 9.536, 7.264], [6.52, 2.372, 9.635], [3.847, 7.892, 7.818], [10.561, 8.223, 13.955], [3.892, 2.138, 5.795], [4.679, 3.568, 7.807], [0.535, 7.675, 8.153], [0.061, 2.708, 6.344], [9.659, 2.884, 13.647], [7.195, 4.681, 5.845], [7.486, 8.92, 6.433], [1.434, 8.998, 8.397], [0.747, 5.16, 5.333], [7.05, 6.357, 15.688], [3.81, 9.864, 5.972], [10.437, 6.999, 9.456], [5.438, 8.816, 12.47], [6.968, 6.769, 13.133], [3.274, 1.804, 12.225], [7.202, 4.192, 7.383], [10.064, 4.243, 5.994], [9.736, 6.052, 11.582], [3.692, 5.606, 11.223], [5.148, 2.332, 8.735], [7.341, 6.294, 5.784], [0.371, 0.977, 8.599], [4.488, 2.87, 12.453], [2.123, 0.205, 10.34], [2.702, 7.331, 5.46], [9.688, 4.899, 7.446], [8.979, 2.593, 8.42], [5.714, 4.137, 5.367], [2.057, 5.635, 11.351], [4.284, 4.134, 11.471], [8.359, 5.2, 9.563], [9.943, 1.676, 7.468], [4.338, 6.515, 12.395], [5.21, 1.019, 7.749], [4.588, 10.385, 10.971], [10.591, 0.707, 23.412], [3.686, 1.743, 19.392], [10.661, 1.7, 19.743], [1.842, 3.1, 21.396], [3.594, 4.518, 21.877], [1.842, 1.855, 22.984], [8.848, 7.1, 22.987], [10.504, 5.557, 17.892], [7.094, 4.519, 21.877], [8.977, 3.001, 19.246], [7.758, 1.39, 19.329], [8.908, 8.118, 19.27], [1.872, 3.942, 17.67], [4.032, 0.71, 17.587], [5.091, 7.451, 14.778], [8.853, 8.349, 21.404], [3.523, 4.273, 19.653], [1.844, 5.628, 21.597], [10.595, 9.764, 21.89], [1.845, 8.35, 21.404], [1.933, 2.762, 19.357], [6.997, 7.105, 19.342], [10.598, 8.396, 23.366], [3.593, 8.398, 23.36], [8.843, 1.853, 22.982], [3.591, 3.15, 23.352], [1.802, 6.581, 17.688], [7.104, 5.621, 18.024], [10.592, 3.149, 23.357], [5.342, 0.38, 21.593], [10.63, 9.483, 19.742], [10.961, 0.352, 15.923], [7.016, 9.644, 19.733], [5.716, 1.639, 17.938], [5.196, 8.349, 19.158], [0.774, 2.818, 16.256], [5.345, 5.632, 21.589], [5.407, 4.481, 17.903], [7.091, 3.149, 23.348], [7.129, 4.17, 19.746], [3.591, 9.766, 21.886], [3.497, 5.397, 17.855], [3.598, 5.955, 23.405], [8.674, 4.44, 17.85], [8.845, 0.376, 21.598], [10.641, 4.294, 19.62], [2.952, 10.145, 15.865], [5.073, 9.528, 17.644], [3.593, 0.71, 23.408], [10.595, 6.995, 19.533], [1.841, 0.378, 21.599], [5.34, 3.106, 21.394], [7.093, 9.767, 21.885], [8.644, 9.965, 18.145], [7.095, 5.956, 23.404], [4.094, 2.257, 16.145], [8.849, 3.1, 21.396], [8.846, 5.629, 21.593], [10.562, 0.411, 18.214], [5.375, 2.988, 19.264], [5.342, 1.855, 22.978], [5.346, 7.102, 22.983], [10.594, 5.954, 23.409], [10.595, 4.515, 21.882], [7.348, 0.108, 11.005], [1.845, 7.101, 22.988], [8.934, 6.916, 17.649], [7.096, 8.398, 23.357], [3.454, 9.441, 19.717], [5.344, 8.354, 21.401], [7.091, 0.709, 23.406], [1.875, 8.034, 19.26], [2.191, 3.011, 14.782], [9.22, 7.467, 14.456], [3.709, 6.957, 19.226], [9.745, 2.144, 17.444], [10.08, 10.316, 12.11], [1.844, 1.42, 17.742], [9.403, 2.176, 12.503], [10.534, 4.573, 16.061], [3.61, 3.359, 15.242], [7.723, 0.095, 19.0], [3.698, 4.761, 15.836], [10.238, 1.154, 12.202], [1.08, 8.541, 15.184], [8.361, 2.48, 11.646], [9.746, 4.266, 13.764], [4.539, 3.404, 13.973], [5.748, 6.934, 15.853], [5.089, 9.156, 11.193], [0.432, 4.806, 13.335], [5.312, 6.856, 17.132], [1.319, 9.249, 17.542], [1.528, 9.75, 16.057]]}, "run_times": ["melt and quench of 2 cells with the learned potential PET-MAD, 64 runs (166 atoms): 1,981 to 5,864 s each on 4 vCPUs (AMD EPYC, Intel Xeon).", "r²SCAN relaxation, 127 runs (166 atoms): 99 to 917 s each on 16 vCPUs (AMD EPYC, Intel Xeon).", "HSE06 single point, 4 runs (166 atoms): 399 to 1,049 s each on 16 vCPUs (AMD EPYC, Intel Xeon)."]}